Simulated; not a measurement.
{"formula": "C11H11BrO2", "space_group": "P-1", "property": "Bader charges", "method": {"name": "r²SCAN+rVV10, with Bader's analysis of the density", "program": "our DFT code", "known_error": "In our tests on over 100 crystals, our DFT code's and VASP's mean charges of an element differed by 0.01 e in the median, and by about 0.3 e at most, in perchlorates, where our DFT code's match a calculation with all the electrons."}, "notes": ["Sites are numbered by element in the order of the structure's list, and are given only where an element's atoms differ by 0.05 e or more.", "A Bader charge is not an oxidation state: in a salt it's usually smaller, and in an alloy it also counts how the atoms share the space.", "Our own script averages the atoms' charges, and gives any maximum of the density on a bond between two like atoms of a non-metal or metalloid to those atoms.", "The remaining notes are on the crystal's structure and ground state.", "In a crystal of molecules, the gap in r²SCAN+rVV10 was typically 35 to 45% narrower than by G₀W₀ in our tests."], "values": {"mean_charges_e": {"C": 0.16, "H": 0.07, "O": -1.2, "Br": -0.2}, "charges_of_unlike_sites_e": {"C1": 1.59, "C2": 0.42, "C3": -0.02, "C4": -0.03, "C5": -0.04, "C6": -0.04, "C7": -0.04, "C8": 0.01, "C9": -0.04, "C10": 0.01, "C11": -0.03, "H1": 0.07, "H2": 0.06, "H3": 0.04, "H4": 0.07, "H5": 0.06, "H6": 0.09, "H7": 0.08, "H8": 0.08, "H9": 0.08, "H10": 0.07, "H11": 0.12, "O1": -1.15, "O2": -1.24}, "mean_basin_volumes_Å3": {"C": 9.7, "H": 6.4, "O": 16.0, "Br": 37.5}}, "structure": {"cell": {"a": 6.031, "b": 7.484, "c": 11.771, "alpha": 80.08, "beta": 89.45, "gamma": 70.8}, "sites": [["C", "2i", 0.0146, 0.075, 0.162], ["C", "2i", 0.1688, 0.8677, 0.3382], ["C", "2i", 0.1871, 0.8521, 0.9211], ["C", "2i", 0.1968, 0.7119, 0.0109], ["C", "2i", 0.2625, 0.3901, 0.7978], ["C", "2i", 0.2774, 0.545, 0.7173], ["C", "2i", 0.3683, 0.4714, 0.183], ["C", "2i", 0.3808, 0.6271, 0.1017], ["C", "2i", 0.4296, 0.3057, 0.8883], ["C", "2i", 0.4613, 0.6164, 0.7272], ["C", "2i", 0.4736, 0.7869, 0.6459], ["H", "2i", 0.0512, 0.6557, 0.0171], ["H", "2i", 0.1311, 0.7497, 0.3932], ["H", "2i", 0.1689, 0.9789, 0.3876], ["H", "2i", 0.1209, 0.3337, 0.7889], ["H", "2i", 0.1444, 0.6114, 0.6473], ["H", "2i", 0.2277, 0.4136, 0.1742], ["H", "2i", 0.326, 0.9142, 0.9049], ["H", "2i", 0.3385, 0.8161, 0.3006], ["H", "2i", 0.3081, 0.8715, 0.5988], ["H", "2i", 0.4139, 0.187, 0.9514], ["H", "2i", 0.4534, 0.1232, 0.3138], ["O", "2i", 0.0171, 0.0551, 0.7504], ["O", "2i", 0.1906, 0.1214, 0.1561], ["Br", "2i", 0.3063, 0.2924, 0.4789]], "relaxed_in": "r²SCAN+rVV10", "starting_structure": "a measured one from the Crystallography Open Database"}, "ground_state": {"method": "r²SCAN+rVV10", "program": "our DFT code", "energy_above_hull_meV_per_atom": 194, "magnetic_order": "none"}, "notes_on_the_results": {"notes": ["The remaining notes are on the crystal's structure and ground state.", "Its volume ends 8% smaller than in the measured structure from which it began. The calculation leaves out thermal and zero-point expansion."]}, "run_times": {"this_property": ["Our DFT code, r²SCAN+rVV10 single point with Bader charges (50 atoms, 90 k-points): 28 s on 16 vCPUs (Intel Xeon)."]}}